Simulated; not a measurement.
{"material": "amorphous SiO₂/largely crystalline HfO₂ with an oxide layer of 50% In and 50% Sn", "family": "dipole layers between amorphous silica and largely crystalline hafnia", "design": {"dopant": "Sn", "codopant": "In", "share": 50}, "added_cations_1e14_per_cm2": {"In": 3.63, "Sn": 3.63}, "method": "Learned potentials made this structure. NEP89 quenched the two films, and PET-MAD relaxed them, and then, with every mass set to 25 u, melted the middle of the stack at 5000 K, held it at 3200 K for 4.5 ps, cooled it to 1400 K in 9 ps and then to 100 K, and relaxed it. r²SCAN at 500 eV (PAW, Γ point, dipole correction) then relaxed it for up to 12 steps, towards 0.12 eV/Å. Atoms tagged 0 stayed where the potentials put them, and those tagged 2 moved as one body. The undoped stacks' and crystalline oxides' values were calculated beforehand in the DFT code, with the same PAW files. A threshold shift is the vacuum step of a blank, which is the same stack with a layer of HfO₂, less this stack's.", "check_against_measurements": "This method missed its check: for six elements, differences between mean shifts were 0.32 V off, where 0.25 was allowed and predicting no change gives 0.44. That supports a large change's direction, and not its size. The other quantities are unchecked. No measured shift was compared for In. No measured shift was compared for Sn.", "limits": "There is no silicon channel, gate metal or fixed charge, and the layer was put at the interface by hand. The potentials have no explicit long-range electrostatics. PET-MAD's energies favour large dipoles more than r²SCAN's do, so it probably exaggerates differences between layers. The slab's free faces can set its gap. The melt's height is fixed by an assumed volume for each oxide, which the added thickness mostly repeats.", "note": "This is one small glass. Its step scatters from glass to glass by 0.6 to 1.2 V, depending on the layer, so only the mean of many is a prediction. A state's shares are as the DFT code divides it among the atoms, and another division would give other shares.", "zero_of_the_shifts": "The blank only adds HfO₂ to HfO₂, which should shift nothing, yet its vacuum step lies 0.26 ± 0.05 V from that of the stack with no layer, for an unknown cause. So the zero of these shifts is unsure by about that much, and those from the blank were mostly more negative than the measured ones. This layer's mean shift is negative from the blank and positive from the stack with no layer, so the calculation doesn't show which way it moves a threshold.", "threshold_shift_of_all_cells_V": {"mean": -0.106, "standard_error": 0.069, "cells": 125, "mean_from_the_stack_with_no_layer": 0.149}, "r2SCAN": {"vacuum_step_hafnia_less_silica_eV": -0.585, "slab_gap_eV": 2.445, "highest_filled_state_shares": {"O": 0.94, "Si": 0.0, "Hf": 0.03, "In": 0.02, "Sn": 0.0}, "lowest_empty_state_shares": {"O": 0.56, "Si": 0.01, "Hf": 0.02, "In": 0.25, "Sn": 0.16}, "threshold_shift_V": -0.644, "largest_force_left_eV_per_angstrom": 0.086, "dopants": {"In": {"effective_coordination_number": 4.22, "oxygen_bond_angstrom": 2.111, "share_of_its_oxygens_on_Si": 0.08, "share_of_its_oxygens_on_Hf": 0.62}, "Sn": {"effective_coordination_number": 5.01, "oxygen_bond_angstrom": 2.027, "share_of_its_oxygens_on_Si": 0.21, "share_of_its_oxygens_on_Hf": 0.63}}, "Si_O_Si_bridges": 45, "oxygens_on_one_Si": 6, "O_O_bonds": 0}, "structure_from_the_learned_potentials": {"cell_angstrom": [10.5, 10.5, 29.0], "elements": "O Si O O Si Si O O O O O Si O Si O Si O O Si O O O O Si Si O Si O Si O Si O O O Si Si O O Si O O O Si O Si O Si Si Si O O O Si Si O O O Si O O O O O O O Si O O O O O O O O O Hf Hf O O O O O O O O Hf O O O O O O O Hf O O O O O O Hf Hf O O O O Hf O Hf Hf O O O Hf Hf O O O O Hf O O O Hf O Hf O O O Hf Hf Hf O Hf O Hf O Hf Hf Hf Hf O O Hf O In In O O O Sn Sn O Sn O O Sn O In In O O O O O O", "tags": "1000001100100110001011011011110010101011100100010011000011100010000010102122111222221221122212122111122111111221111212211121222222222211112211111111111111111111111111", "positions_angstrom": [[8.416, 9.441, 9.536], [5.124, 1.172, 6.136], [5.323, 3.706, 8.474], [8.865, 1.651, 5.839], [7.66, 2.62, 6.358], [10.136, 1.412, 6.809], [8.028, 1.356, 12.723], [4.004, 0.392, 10.254], [8.237, 4.099, 6.105], [4.528, 6.225, 8.48], [9.723, 5.949, 12.222], [8.641, 9.618, 7.966], [7.549, 8.554, 5.114], [5.442, 0.589, 10.997], [2.941, 2.694, 12.035], [0.167, 6.698, 8.5], [8.772, 8.165, 7.264], [3.753, 8.69, 8.941], [2.946, 10.049, 9.356], [9.89, 0.076, 7.687], [9.816, 4.298, 10.057], [5.175, 0.947, 12.522], [0.75, 8.021, 7.704], [9.737, 7.4, 11.482], [1.022, 9.884, 11.886], [2.434, 0.303, 8.0], [7.289, 8.687, 10.424], [1.054, 1.482, 16.326], [2.283, 3.552, 10.849], [3.316, 4.27, 9.855], [5.025, 7.752, 8.524], [9.002, 6.321, 5.295], [6.185, 1.769, 10.181], [10.246, 2.674, 7.838], [9.362, 1.736, 11.913], [6.013, 2.256, 8.671], [8.184, 7.902, 11.527], [3.163, 4.462, 7.076], [10.242, 2.829, 9.457], [1.399, 4.704, 11.585], [6.349, 9.771, 11.113], [3.552, 1.296, 5.756], [1.809, 5.321, 6.774], [2.156, 10.152, 13.056], [9.44, 5.14, 6.324], [1.423, 5.681, 8.327], [2.34, 0.419, 6.39], [10.288, 4.563, 11.61], [8.935, 7.883, 5.655], [7.305, 10.165, 7.241], [1.693, 9.822, 10.394], [9.858, 3.224, 12.448], [4.047, 4.688, 8.468], [1.264, 8.144, 6.155], [5.156, 1.198, 7.774], [0.493, 4.634, 6.054], [6.29, 7.773, 9.549], [7.43, 1.592, 14.261], [9.25, 1.82, 10.278], [9.471, 5.82, 7.801], [0.996, 1.225, 5.984], [10.416, 8.448, 5.251], [8.01, 10.337, 18.276], [2.024, 6.709, 5.908], [6.22, 2.295, 5.646], [6.49, 9.203, 6.193], [7.465, 2.416, 7.962], [5.609, 8.139, 7.048], [10.256, 7.16, 9.969], [2.268, 9.375, 5.867], [1.279, 2.593, 9.975], [5.518, 10.246, 5.458], [4.459, 5.06, 23.836], [5.537, 5.144, 20.21], [6.943, 10.309, 22.068], [8.418, 3.309, 23.455], [5.069, 10.418, 16.323], [5.539, 8.505, 20.22], [0.329, 1.608, 20.188], [1.693, 3.306, 22.069], [4.461, 8.558, 23.832], [6.94, 3.31, 22.073], [9.666, 3.318, 21.868], [4.461, 1.559, 23.833], [6.944, 4.962, 16.457], [5.828, 5.06, 22.363], [4.418, 10.311, 21.876], [3.027, 8.659, 19.688], [8.256, 5.059, 20.02], [1.693, 6.806, 22.072], [2.019, 1.554, 23.883], [9.713, 1.561, 23.821], [5.494, 10.232, 18.335], [0.58, 5.056, 22.354], [2.988, 5.1, 20.005], [7.273, 8.56, 23.884], [2.018, 5.054, 23.884], [0.29, 5.03, 20.101], [5.371, 6.836, 18.121], [5.548, 1.612, 20.153], [6.83, 5.112, 18.49], [0.583, 8.555, 22.352], [4.415, 6.811, 21.877], [0.499, 10.231, 18.442], [7.892, 3.257, 18.309], [3.821, 8.899, 15.763], [4.086, 10.393, 19.75], [6.757, 0.077, 14.682], [5.584, 3.688, 15.99], [0.583, 1.555, 22.351], [7.274, 1.558, 23.883], [5.303, 3.66, 18.154], [2.621, 6.691, 18.103], [9.458, 10.316, 19.78], [4.108, 6.781, 19.724], [2.019, 8.557, 23.883], [4.205, 5.024, 15.64], [6.942, 6.809, 22.073], [1.696, 10.307, 22.066], [6.838, 8.558, 18.608], [5.918, 7.315, 14.219], [7.948, 6.877, 18.234], [9.712, 5.062, 23.829], [9.323, 6.8, 19.815], [9.713, 8.558, 23.824], [8.419, 6.807, 23.456], [4.413, 3.314, 21.878], [9.666, 6.81, 21.867], [7.271, 5.059, 23.886], [3.164, 3.305, 23.462], [8.419, 10.308, 23.453], [5.83, 1.558, 22.361], [9.669, 10.31, 21.867], [3.166, 10.305, 23.459], [9.129, 8.066, 14.813], [4.065, 3.425, 19.725], [0.051, 6.795, 18.167], [1.552, 1.583, 18.417], [3.165, 6.805, 23.462], [5.831, 8.56, 22.361], [9.345, 3.282, 19.803], [3.009, 1.582, 19.935], [1.092, 8.478, 16.414], [6.861, 1.533, 18.596], [8.302, 8.585, 20.071], [10.128, 3.002, 16.091], [2.032, 10.2, 15.794], [5.954, 1.691, 16.742], [6.321, 2.756, 14.33], [10.49, 0.598, 12.141], [1.434, 8.387, 18.445], [7.268, 8.568, 14.739], [3.647, 1.035, 15.088], [3.4, 1.218, 13.176], [6.416, 8.781, 16.54], [0.319, 8.407, 20.217], [1.429, 5.024, 18.346], [0.428, 4.968, 16.287], [4.708, 6.974, 15.933], [10.203, 6.909, 16.056], [3.086, 0.22, 17.727], [0.063, 3.176, 18.163], [8.318, 1.527, 20.113], [2.6, 3.387, 18.172], [0.246, 8.477, 12.156], [8.69, 1.924, 15.221]]}, "structure_after_r2SCAN": {"cell_angstrom": [10.5, 10.5, 29.0], "elements": "O Si O O Si Si O O O O O Si O Si O Si O O Si O O O O Si Si O Si O Si O Si O O O Si Si O O Si O O O Si O Si O Si Si Si O O O Si Si O O O Si O O O O O O O Si O O O O O O O O O Hf Hf O O O O O O O O Hf O O O O O O O Hf O O O O O O Hf Hf O O O O Hf O Hf Hf O O O Hf Hf O O O O Hf O O O Hf O Hf O O O Hf Hf Hf O Hf O Hf O Hf Hf Hf Hf O O Hf O In In O O O Sn Sn O Sn O O Sn O In In O O O O O O", "tags": "1000001100100110001011011011110010101011100100010011000011100010000010102122111222221221122212122111122111111221111212211121222222222211112211111111111111111111111111", "positions_angstrom": [[8.414, 9.445, 9.534], [5.124, 1.172, 6.136], [5.323, 3.706, 8.474], [8.865, 1.651, 5.839], [7.66, 2.62, 6.358], [10.136, 1.412, 6.809], [7.987, 1.362, 12.61], [3.989, 0.404, 10.238], [8.237, 4.099, 6.105], [4.528, 6.225, 8.48], [9.697, 5.941, 12.221], [8.641, 9.618, 7.966], [7.549, 8.554, 5.114], [5.431, 0.58, 10.978], [2.933, 2.77, 12.045], [0.167, 6.698, 8.5], [8.772, 8.165, 7.264], [3.753, 8.69, 8.941], [2.94, 10.043, 9.351], [9.89, 0.076, 7.687], [9.8, 4.303, 10.042], [5.145, 0.938, 12.492], [0.75, 8.021, 7.704], [9.725, 7.394, 11.487], [1.009, 9.877, 11.858], [2.434, 0.303, 8.0], [7.285, 8.685, 10.414], [1.024, 1.507, 16.141], [2.274, 3.596, 10.842], [3.317, 4.295, 9.852], [5.025, 7.752, 8.524], [9.002, 6.321, 5.295], [6.186, 1.759, 10.173], [10.246, 2.674, 7.838], [9.353, 1.732, 11.868], [6.013, 2.256, 8.671], [8.173, 7.904, 11.521], [3.163, 4.462, 7.076], [10.249, 2.842, 9.449], [1.376, 4.747, 11.554], [6.331, 9.761, 11.092], [3.552, 1.296, 5.756], [1.809, 5.321, 6.774], [2.145, 10.178, 13.011], [9.44, 5.14, 6.324], [1.423, 5.681, 8.327], [2.34, 0.419, 6.39], [10.27, 4.568, 11.594], [8.935, 7.883, 5.655], [7.305, 10.165, 7.241], [1.68, 9.808, 10.367], [9.872, 3.21, 12.418], [4.047, 4.688, 8.468], [1.264, 8.144, 6.155], [5.156, 1.198, 7.774], [0.493, 4.634, 6.054], [6.298, 7.77, 9.532], [7.384, 1.603, 14.147], [9.26, 1.819, 10.237], [9.471, 5.82, 7.801], [0.996, 1.225, 5.984], [10.416, 8.448, 5.251], [7.961, 10.333, 18.094], [2.024, 6.709, 5.908], [6.22, 2.295, 5.646], [6.49, 9.203, 6.193], [7.465, 2.416, 7.962], [5.609, 8.139, 7.048], [10.235, 7.152, 9.965], [2.268, 9.375, 5.867], [1.286, 2.624, 9.968], [5.518, 10.246, 5.458], [4.378, 5.078, 23.655], [5.455, 5.158, 20.026], [6.863, 10.327, 21.887], [8.338, 3.327, 23.274], [5.037, 10.441, 16.173], [5.456, 8.511, 20.041], [0.25, 1.622, 20.002], [1.613, 3.324, 21.888], [4.38, 8.576, 23.652], [6.86, 3.328, 21.892], [9.585, 3.336, 21.687], [4.381, 1.577, 23.652], [6.874, 4.97, 16.278], [5.748, 5.078, 22.182], [4.338, 10.329, 21.695], [2.946, 8.676, 19.511], [8.179, 5.076, 19.84], [1.613, 6.824, 21.891], [1.938, 1.572, 23.702], [9.633, 1.579, 23.64], [5.442, 10.243, 18.176], [0.499, 5.074, 22.174], [2.906, 5.124, 19.822], [7.192, 8.578, 23.703], [1.938, 5.072, 23.704], [0.211, 5.045, 19.918], [5.286, 6.862, 17.931], [5.466, 1.644, 19.965], [6.746, 5.126, 18.313], [0.502, 8.573, 22.171], [4.334, 6.829, 21.696], [0.428, 10.244, 18.252], [7.784, 3.266, 18.161], [3.767, 8.941, 15.567], [4.012, 10.409, 19.576], [6.732, 0.087, 14.552], [5.5, 3.715, 15.819], [0.503, 1.573, 22.171], [7.193, 1.576, 23.702], [5.18, 3.725, 17.944], [2.546, 6.718, 17.926], [9.39, 10.32, 19.601], [4.035, 6.807, 19.546], [1.938, 8.575, 23.702], [4.123, 5.048, 15.423], [6.862, 6.827, 21.892], [1.615, 10.325, 21.886], [6.771, 8.564, 18.442], [5.804, 7.38, 14.021], [7.875, 6.887, 18.056], [9.631, 5.08, 23.648], [9.24, 6.81, 19.64], [9.633, 8.576, 23.643], [8.339, 6.825, 23.275], [4.333, 3.332, 21.697], [9.586, 6.828, 21.686], [7.191, 5.077, 23.705], [3.084, 3.323, 23.281], [8.339, 10.326, 23.272], [5.75, 1.576, 22.18], [9.589, 10.328, 21.686], [3.085, 10.323, 23.278], [9.027, 7.96, 14.595], [3.994, 3.443, 19.548], [-0.022, 6.808, 17.991], [1.479, 1.6, 18.25], [3.085, 6.823, 23.281], [5.751, 8.578, 22.18], [9.256, 3.292, 19.626], [2.93, 1.598, 19.757], [1.014, 8.489, 16.235], [6.81, 1.515, 18.439], [8.221, 8.595, 19.903], [10.11, 3.029, 15.907], [1.986, 10.208, 15.646], [5.901, 1.712, 16.588], [6.274, 2.766, 14.178], [10.466, 0.582, 12.101], [1.357, 8.406, 18.266], [7.197, 8.566, 14.566], [3.622, 1.115, 15.016], [3.378, 1.254, 13.122], [6.374, 8.795, 16.373], [0.239, 8.432, 20.027], [1.364, 5.048, 18.186], [0.396, 4.986, 16.102], [4.606, 6.995, 15.741], [10.144, 6.91, 15.893], [3.019, 0.217, 17.579], [-0.027, 3.176, 17.982], [8.244, 1.526, 19.945], [2.51, 3.406, 18.009], [0.25, 8.466, 12.137], [8.656, 1.936, 15.084]]}, "run_times": ["melt and quench of 2 cells with the learned potential PET-MAD, 64 runs (166 atoms): 2,500 to 6,075 s each on 4 vCPUs (AMD EPYC, Intel Xeon).", "r²SCAN relaxation, 127 runs (166 atoms): 131 to 1,155 s each on 16 vCPUs (AMD EPYC, Intel Xeon).", "HSE06 single point, 4 runs (166 atoms): 437 to 1,219 s each on 16 vCPUs (AMD EPYC, Intel Xeon)."]}